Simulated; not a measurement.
{"formula": "Ra4CaSe5", "space_group": "R-3m", "property": "electric field gradients and quadrupole couplings", "method": {"name": "r²SCAN+rVV10", "program": "dft", "known_error": "In our tests on 74 crystals, 83 quadrupole couplings of various elements lay typically 10% from the measured ones, and within 25% four times in five, though small ones can be far off."}, "notes": ["The gradients are for atoms at rest. Vzz is the tensor's principal value of largest size. A coupling is the size of eQVzz/h, for the isotope's tabulated quadrupole moment Q (Stone, IAEA, INDC(NDS)-0833, 2021). A site's number counts its element's sites in the structure's order.", "We haven't compared a gradient at Ra1 and Ra2 with measurement, so the known error doesn't cover it.", "The values leave out spin–orbit coupling.", "The remaining notes are on the crystal's structure and ground state.", "Nearly all the compounds of Ra from which the hull is built are copies of like elements' compounds, so a missing competing phase is likelier than usual.", "The gap in r²SCAN+rVV10 is typically 20 to 30% too narrow, by our tests.", "With spin–orbit coupling a gap in r²SCAN+rVV10 is usually too narrow, so it needn't be nearer the real one than the gap without."], "structure": {"cell": {"a": 4.678, "c": 57.703}, "sites": [["Ra", "6c", 0, 0, 0.2017], ["Ra", "6c", 0, 0, 0.395], ["Ca", "3a", 0, 0, 0], ["Se", "3b", 0, 0, 0.5], ["Se", "6c", 0, 0, 0.0967], ["Se", "6c", 0, 0, 0.3066]], "relaxed_in": "r²SCAN+rVV10", "starting_structure": "a guess, made by putting other elements into another crystal's structure, with its cell estimated from like compounds, by learned potentials and a fit to DFT's volumes"}, "values": {"sites": {"Ra1": {"Vzz_1e21_V_per_m2": -6.07, "asymmetry": 0.0}, "Ra2": {"Vzz_1e21_V_per_m2": -4.57, "asymmetry": 0.0}, "Ca": {"Vzz_1e21_V_per_m2": 1.22, "asymmetry": 0.0, "Vzz_axis": "along c", "isotope": "43Ca", "quadrupole_coupling_size_MHz": 1.21, "highest_NQR_line_MHz": 0.258}, "Se1": {"Vzz_1e21_V_per_m2": 1.31, "asymmetry": 0.0}, "Se2": {"Vzz_1e21_V_per_m2": 1.27, "asymmetry": 0.0}, "Se3": {"Vzz_1e21_V_per_m2": -3.07, "asymmetry": 0.0}}}, "ground_state": {"method": "r²SCAN+rVV10", "program": "dft", "energy_above_hull_meV_per_atom": 42, "magnetic_order": "none"}, "run_times": {"this_property": ["r²SCAN+rVV10 single point with electric field gradients (10 atoms, 128 k-points): 81 s on 4 vCPUs (Intel Xeon)."]}}